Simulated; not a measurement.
{"formula": "CaMg6VO8", "space_group": "P4/mmm", "property": "lattice thermal conductivity", "of": {"temperature_K": 600}, "method": {"name": "the phonons' Boltzmann equation with three-phonon, four-phonon and isotope scattering but none by spins, and wave-like tunnelling between branches, on forces from r²SCAN+U", "program": "The DFT code, phono3py 4.13 and FourPhonon 1.3, with our own scripts for the force constants", "known_error": "In our test of r²SCAN near 300 K on 44 crystals that are bonded in three dimensions, it lay typically 13% above single crystals' measured values and 50% above polycrystals', and one in ten was off by a factor of 2. None of those was a metal or a magnet, or held hydrogen."}, "notes": ["Ca and Mg are ordered here on sites with like surroundings, over which a real sample may mix them at random. The conductivity is the ordered model's. Scattering by disorder is left out, so the disordered alloy's may be several times lower, above all where it mixes unlike masses.", "The conductivity is a mean over directions, for the perfect lattice as it is at 0 K, whether or not that survives to this temperature.", "The force constants were fitted to the forces in 34 randomly displaced supercells, with Born charges found by perturbation theory with PBEsol+U, on the crystal as relaxed in that, with a U of 2.4 eV on V.", "The forces are those of the antiferromagnetic state that was calculated, at 0 K. Heat that the spins carry is left out, and so is their scattering of phonons. That scattering would lower the lattice's part, above all where the spins are disordered. In our test at 300 K, MnF₂, MnO and MnTe, and NiO and Fe₂O₃ with a U, came out at 0.7 to 1.4 times their measured conductivities, but Cr₂O₃ at 3.4 times.", "The strongest bonds set the cubic forces' share, which says little of a loosely held atom.", "The carriers' medians are weighted by the heat that each mode carries, and that of the free path needn't be the product of the other two. These medians follow whichever modes still carry the heat, so more scattering can raise them.", "Branches are counted from the lowest at each wavevector.", "The phonons' mesh has 405 wavevectors, and a listed mode's share of the heat is that of all its equivalent wavevectors together. The modes nearest Γ also stand for the longer waves that the mesh misses, so their shares, and those of the lowest frequencies, depend on the mesh.", "Tunnelling between branches is in the conductivity, and is left out of the shares of the heat and of the medians.", "This cell is nearly made up of copies of a smaller one, whose branches it folds together, so tunnelling's share isn't settled. In our test, on structures that a learned potential relaxed and with its forces, practically pure MgO, Si and AlN in cells of 16 to 64 atoms got 11 to 25% less conductivity than in their own cells, and up to 22% of it counted as tunnelling, against under 1%.", "An element's sites are numbered in the order in which the structure lists them.", "The heat capacity and the diffusivity too are the vibrations' alone.", "Wavevectors q are in the reciprocal axes of the conventional cell.", "The remaining notes are on the crystal's structure and ground state.", "In our tests on oxides, the gap in r²SCAN with a U missed measured ones by 0.5 eV on average, and was about as often too wide as too narrow.", "r²SCAN+U can choose the wrong magnetic order, or give one to a crystal that really has none."], "caution": "The crystal's structure or ground state is in some doubt; see the notes after the results.", "values": {"conductivity_W_per_m_K": 8.8, "conductivity_by_axis_W_per_m_K": {"a": 9.0, "b": 9.0, "c": 8.4}, "isotopically_pure_conductivity_W_per_m_K": 8.8, "conductivity_in_100_nm_grains_W_per_m_K": 5.8, "conductivity_by_axis_within_one_100_nm_grain_W_per_m_K": {"a": 6.1, "b": 6.1, "c": 5.2}, "frequency_below_which_heat_is_carried_in_100_nm_grains_cm-1": {"50%": 139, "90%": 346}, "percent_of_heat_by_the_lowest_three_branches_in_100_nm_grains": 61, "lattice_thermal_diffusivity_mm2_per_s": 2.3, "isochoric_heat_capacity_MJ_per_m3_K": 3.84, "heat_carriers": {"median_free_path_nm": 41, "median_speed_km_per_s": 5.3, "median_lifetime_ps": 7.9, "percent_of_heat_capacity_that_carries_half_the_heat": 0.4}, "frequency_below_which_heat_is_carried_cm-1": {"50%": 103, "90%": 277}, "percent_of_heat_by_frequency_cm-1": {"0 to 50": 25, "50 to 100": 22, "100 to 150": 23, "150 to 200": 12, "200 to 250": 6, "250 to 300": 3, "300 to 350": 3, "350 to 400": 2, "over 400": 4}, "percent_of_heat_by_branch": {"1": 21, "2": 43, "3": 11, "4": 6, "5": 3, "6": 2, "7 to 48": 14}, "modes_that_carry_the_most_heat": [{"branch": 1, "at": "q = (1/9, 0, 0)", "equivalent_wavevectors": 4, "frequency_cm-1": 48, "speed_km_per_s": 5.5, "lifetime_ps": 47, "percent_of_heat": 8.9}, {"branch": 2, "at": "q = (1/9, 0, 1/5)", "equivalent_wavevectors": 8, "frequency_cm-1": 65, "speed_km_per_s": 5.6, "lifetime_ps": 24, "percent_of_heat": 7.7}, {"branch": 2, "at": "q = (1/9, 0, 0)", "equivalent_wavevectors": 4, "frequency_cm-1": 48, "speed_km_per_s": 5.5, "lifetime_ps": 39, "percent_of_heat": 7.6}, {"branch": 2, "at": "q = (0, 0, 1/5)", "equivalent_wavevectors": 2, "frequency_cm-1": 44, "speed_km_per_s": 5.6, "lifetime_ps": 51, "percent_of_heat": 4.4}, {"branch": 1, "at": "q = (0, 0, 1/5)", "equivalent_wavevectors": 2, "frequency_cm-1": 44, "speed_km_per_s": 5.6, "lifetime_ps": 51, "percent_of_heat": 4.4}, {"branch": 2, "at": "q = (1/9, 1/9, 0)", "equivalent_wavevectors": 4, "frequency_cm-1": 68, "speed_km_per_s": 5.6, "lifetime_ps": 21, "percent_of_heat": 3.6}, {"branch": 3, "at": "q = (1/9, 1/9, 1/5)", "equivalent_wavevectors": 8, "frequency_cm-1": 130, "speed_km_per_s": 8.8, "lifetime_ps": 4.7, "percent_of_heat": 3.3}, {"branch": 2, "at": "q = (1/9, 0, 2/5)", "equivalent_wavevectors": 8, "frequency_cm-1": 99, "speed_km_per_s": 5.3, "lifetime_ps": 13, "percent_of_heat": 3.0}], "heat_capacity_weighted_anharmonic_linewidth_percent_of_frequency": 4.0, "that_linewidth_without_four_phonon_scattering_percent": 2.1, "cubic_forces_at_classical_thermal_displacements_percent_of_harmonic": 19, "four_phonon_percent_of_heat_carrying_phonons_scattering": 14, "tunnelling_percent_of_conductivity": null}, "structure": {"cell": {"a": 4.327, "c": 8.589}, "sites": [["Ca", "1a", 0, 0, 0], ["Mg", "1b", 0, 0, 0.5], ["Mg", "1d", 0.5, 0.5, 0.5], ["Mg", "4i", 0, 0.5, 0.2574], ["V", "1c", 0.5, 0.5, 0], ["O", "2e", 0, 0.5, 0.5], ["O", "2f", 0, 0.5, 0], ["O", "2g", 0, 0, 0.2651], ["O", "2h", 0.5, 0.5, 0.2552]], "relaxed_in": "r²SCAN+U (U = 1 eV on V)", "starting_structure": "a calculated one from the Materials Project"}, "ground_state": {"method": "r²SCAN+U", "program": "dft", "energy_above_hull_meV_per_atom": 77, "magnetic_order": "antiferromagnetic"}, "notes_on_the_results": {"notes": ["The conductivity would be 24% higher without four-phonon scattering, and unchanged in the relaxation-time approximation.", "Our own correction for the longest sound waves, which phono3py's mesh samples poorly, gives 16% of the conductivity.", "The grains' walls are taken to scatter every phonon. The conductivity in grains includes 1.00 W/(m K) of tunnelling, which was calculated again with the walls' scattering added to the modes' widths. The values by axis within one grain include tunnelling.", "Tunnelling isn't calculated again for the mean values without four-phonon scattering and with one isotope of each element, but is held at 0.99 W/(m K).", "By the fitted force constants, the lowest optical mode at Γ is 179 cm⁻¹, moving the atoms mostly perpendicular to c, with 29% of its kinetic energy on Mg (13% on Mg2 and 11% on Mg1), 26% on V, 24% on O (13% on O2) and 21% on Ca; and the lowest mode of the waves that double the cell, at Z, is 106 cm⁻¹, moving the atoms mostly perpendicular to c, with 62% of its kinetic energy on Mg (33% on Mg3 and 15% on Mg2) and 38% on O (16% on O1 and 11% on O4). A mode can be low because its atoms are heavy, so these shares needn't show which atom is held most loosely.", "A separate calculation of its harmonic spectrum, by frozen waves, found no imaginary mode at its own wavevectors.", "The remaining notes are on the crystal's structure and ground state.", "Learned potentials relaxed some other structures of this formula and put them higher, and DFT didn't calculate them, so one may still be lower.", "The lowest calculated mixture of competing phases rests on the fitted energy of V, with which that metal's compounds are usually off by 0.1 eV for each of its atoms, and seldom by over 0.3. Alloys and other metal-rich compounds of V are left out in r²SCAN+U, and one of them might lower the mixture."]}, "run_times": {"this_property": ["Drawing of randomly displaced supercells: 3 s on 4 vCPUs (AMD EPYC).", "r²SCAN+U single point, 38 runs (spin-polarised): from 17 s (96 atoms, 4 k-points) to 86 s (128 atoms, 4 k-points) on 16 vCPUs, summing to 24 min.", "PBEsol+U single point, 2 runs (32 atoms, spin-polarised): 15 s (36 k-points) and 21 s (108 k-points) on 4 vCPUs (Intel Xeon).", "PBEsol+U relaxation (32 atoms, 36 k-points, spin-polarised, 5 steps): 13 s on 16 vCPUs (AMD EPYC).", "PBEsol+U single point with band energies, 3 runs (32 atoms, 108 k-points, spin-polarised): from 12 s (bands at 18 k-points) to 21 s (bands at 35 k-points) on 16 vCPUs (AMD EPYC), summing to 54 s.", "PBEsol+U DFPT permittivity and Born charges with their ground state (32 atoms, 64 k-points, further k-points of its own for the field's response, spin-polarised): 41 s on 16 vCPUs (AMD EPYC).", "phono3py and FourPhonon, phonon Boltzmann transport with three-phonon scattering and randomly sampled four-phonon processes, after a fit of force constants to given forces (16 atoms, 405 three-phonon q-points): 1.7 min on 16 vCPUs (Intel Xeon).", "Together these used 7.5 vCPU-hours."]}}